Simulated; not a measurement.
{"formula": "Tm5Re2O12", "space_group": "C2/m", "property": "effective masses", "method": {"name": "r²SCAN without spin–orbit coupling or phonons, as the bare bands' conductivity masses, averaged over each edge's carriers at 300 K", "program": "Our DFT code and BoltzTraP2 26.3.1", "known_error": "We have no test on magnets, whose masses depend strongly on the functional."}, "notes": ["A carrier's mass is the harmonic mean over directions.", "The distance to the next band is the least at one k-point, among the states within 0.1 eV of the edge.", "A density-of-states mass is that of one band with both spins which would hold as many carriers.", "Spin–orbit coupling on its heavy atoms can change the masses markedly.", "Real 4f levels, which are left out, can lie within the gap, and then take the place of a band edge.", "The moments are held in their order, which a real crystal may have lost at 300 K. Another order, even of nearly the same energy, can halve or double a heavy mass.", "Coordinates of k are in the reciprocal axes of the conventional cell.", "The remaining notes are on the crystal's structure and ground state.", "Tm is calculated as trivalent, with its 4f electrons held in the core, so their moment and levels are left out. Its PAW file is pslibrary's, regenerated with an added f projector that was set by agreement with VASP.", "Tm's empty 4f level may really lie below the conduction band, and narrow the gap.", "The ground state's band edges weren't searched for again with spin–orbit coupling, so its gap with that may be too wide. The ground state's two gaps alone don't show whether spin–orbit coupling has inverted the bands.", "The ground state's values with spin–orbit coupling are our DFT code's without it, plus the changes that VASP finds in r²SCAN, since our DFT code can't add it with our PAW files that hold 4f electrons in the core.", "r²SCAN can choose the wrong magnetic order, or give one to a crystal that really has none."], "caution": "Some of these results are doubtful; see the notes after them.", "structure": {"cell": {"a": 12.175, "b": 5.561, "c": 7.378, "beta": 107.92}, "sites": [["Tm", "2a", 0, 0, 0], ["Tm", "4i", 0.3026, 0, 0.1405], ["Tm", "4i", 0.3144, 0, 0.6769], ["Re", "4h", 0, 0.2137, 0.5], ["O", "4i", 0.0023, 0, 0.292], ["O", "4i", 0.4992, 0, 0.3196], ["O", "8j", 0.1536, 0.2522, 0.0726], ["O", "8j", 0.1667, 0.2544, 0.5864]], "relaxed_in": "r²SCAN", "starting_structure": "a measured one from the Crystallography Open Database"}, "values": {"electron_mass_mₑ": 0.9, "electron_masses_by_direction_mₑ": {"along b": 0.39, "at 7° from c": 2.1, "at 7° from the normal to the bc plane": 3.4}, "electron_density_of_states_mass_mₑ": 1.8, "effective_density_of_conduction_states_at_300_K_per_cm3": 6.2e+19, "conduction_bottom_at": "zone-boundary point k = (0.5, 0.5, 0)", "distance_to_the_next_conduction_band_of_its_spin_eV": 1.03, "distance_to_the_conduction_bottom_of_the_other_spin_eV": 0.18, "hole_mass_mₑ": 1.5, "hole_masses_by_direction_mₑ": {"along b": 0.6, "along a": 3.7, "normal to the ab plane": 50}, "hole_density_of_states_mass_mₑ": 5.2, "effective_density_of_valence_states_at_300_K_per_cm3": 2.9e+20, "valence_top_at": "zone-boundary point k = (0.5, 0.5, −0.5)", "distance_to_the_next_valence_band_of_its_spin_eV": 0.35, "distance_to_the_valence_top_of_the_other_spin_eV": 0.32}, "ground_state": {"method": "r²SCAN", "program": "our DFT code", "energy_above_hull_meV_per_atom": 0, "magnetic_order_without_4f_moments": "ferromagnetic", "kind_of_order_is_decided_in_this_method": false}, "notes_on_the_results": {"notes": ["Spin–orbit coupling, which is left out, may take much of so narrow a gap or invert it, which would make these masses false.", "The real crystal may be a metal, without these band edges.", "The remaining notes are on the crystal's structure and ground state.", "The magnetic order is undecided, since the lowest states are too close to rank with confidence.", "In r²SCAN, a gap as narrow as this crystal's is often half the real one, or less."]}, "run_times": {"this_property": ["Our DFT code, r²SCAN single point with band energies, 6 runs (19 atoms, 200 k-points, spin-polarised): from 25 s (bands at 72 k-points) to 59 s (bands at 320 k-points) on 16 vCPUs (AMD EPYC), summing to 3.8 min.", "BoltzTraP2, band interpolation and Boltzmann transport (19 atoms, 5 bands, 610 irreducible k-points): 33 s on 4 vCPUs (AMD EPYC).", "Together these used 64 vCPU-minutes."]}}